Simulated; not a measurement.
{"formula": "CaCuAuP", "space_group": "P4/nmm", "property": "Mössbauer parameters", "of": {"nucleus": "197Au"}, "method": {"name": "r²SCAN", "program": "dft", "known_error": "Those of linear gold(I) were 11 to 38% too small, and those of square-planar gold(III) up to 1.9 mm/s off, most of all where the measured one is near zero."}, "notes": ["Spin–orbit coupling is left out, which can move the gradients at and beside Au. In our tests it moved some heavy elements' by next to nothing, and Bi's in Bi₂Se₃ by over half.", "The line was fitted to shifts from −1.47 to +2.45 mm/s, so one outside that range may be further off."], "structure": {"origin_choice": 2, "cell": {"a": 3.841, "c": 10.163}, "sites": [["Ca", "2c", 0.25, 0.25, 0.2482], ["Cu", "2a", 0.75, 0.25, 0], ["Au", "2b", 0.75, 0.25, 0.5], ["P", "2c", 0.25, 0.25, 0.8631]], "relaxed_in": "r²SCAN", "starting_structure": "a calculated one from the Alexandria database"}, "values": {"sites": {"Au": {"isomer_shift_mm_per_s": null, "quadrupole_splitting_mm_per_s": 4.1, "Vzz_1e21_V_per_m2": 38.7, "asymmetry": 0, "Vzz_axis": "along c"}}}, "ground_state": {"method": "r²SCAN", "program": "dft", "energy_above_hull_meV_per_atom": 71, "magnetic_order": "none"}, "notes_on_the_results": {"notes": ["The parameters are for atoms at rest. Velocities are for the γ ray of 77.3 keV. The splitting has the sign of eQVzz, for the ground level's tabulated quadrupole moment Q of +547 mb (Stone, IAEA, INDC(NDS)-0833, 2021).", "At Au the isomer shift comes out as +4.02 mm/s.", "By Löwdin's projections in the DFT code, Au's d orbitals hold 9.72 electrons, and dxy + dx²−y² − (dxz + dyz)/2 − dz² is −0.03, with z along the axis of Vzz. These counts move charge from anions to cations, so they compare only between sites with like neighbours, and to about 0.03 electron. A positive imbalance makes Vzz more positive, but uneven p orbitals, which aren't counted, often outweigh it.", "The isomer shift is against a source in Pt, from the density at the nucleus by a straight line that is fitted to the measured shifts of 12 sites. It misses those by nearly a fifth of their range, so the shift isn't given as a value."]}, "run_times": {"this_property": ["r²SCAN single point with electric field gradients (8 atoms, 2,700 k-points): 1.8 min on 4 vCPUs (Intel Xeon).", "r²SCAN single point with electric field gradients on a coarser k-mesh as a check (8 atoms, 1,296 k-points): 48 s on 4 vCPUs (Intel Xeon).", "r²SCAN single point (8 atoms, 588 k-points): 19 s on 4 vCPUs (AMD EPYC).", "Together these used 12 vCPU-minutes."]}}